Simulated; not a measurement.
{"title": "Diffusion of Nb through TaSi₂, by Ta vacancies", "series": ["Guests in TaSi₂, on the Ta site", "Nb in silicides, on a metal's site"], "method": "Plane-wave PAW DFT in our DFT code, in a neutral periodic cell of the ideal crystal, of fixed size, at 0 K, with no zero-point energy or spin–orbit coupling. The learned potential PET-OMat-S 1.0 proposed starting structures, and gives none of the values. r²SCAN relaxed them with quicker settings: a 2×2×2 k-mesh, a smearing of 0.2 eV, coarser grids, larger cores for a host's late metals, and plane waves that fade out around 390 eV. r²SCAN's energies are single points at those structures, on a 5×5×5 mesh (interpolated from a coarser one) with that cutoff at 390 eV and a search for lower electronic and magnetic states, and are extrapolated from a smearing of 0.1 eV to none. PBEsol, RPBE and optB86b-vdW gave single points on the coarse mesh, with spin only where r²SCAN has moments and with those structures stretched to each one's own lattice, and take r²SCAN's correction for the mesh. Tantalum has 13 valence electrons.", "search": "The potential found 14 forms and tried 51 paths between them. r²SCAN then made 14 relaxations, screened the saddles that could matter by single points, and made 6 climbing-image elastic bands, from bent starts. No saddle's vibrations were calculated. The search allows one vacancy, within 5.9 Å of the guest, and at most one host atom on a wrong site, so it leaves out clusters of vacancies. This is diffusion through the perfect lattice, while in a real film grain boundaries are often much faster.", "definitions": "The migration barrier is the highest saddle of the lowest path found on which the guest can travel without end, over the defect's lowest form. The pair has to travel as a whole, so the vacancy must also get round the guest, or leave it and come back. A binding energy is positive where the two attract. The activation energies are the highest saddle over the lone guest on its site, with and without the cost of making the vacancy, and hold at low temperature while few guests are paired. But where a vacancy costs less than the binding energy, most guests on these sites are paired in equilibrium, so the one with equilibrium vacancies counts from the pair, and equals the migration barrier. Clusters aren't allowed for. A guest that prefers another sort of site has to pay that difference too. A removed host atom goes to a reservoir at either of two limits. Each is where the host meets that pure element (body-centred cubic Ta; diamond-cubic Si) or, if that comes first, where the other element's vacancies cost nothing. Each method has its own limits, which are named as in r²SCAN. These are outer bounds, which ignore antisites, the host's other compounds and any that the guest would form. A relaxation volume is by how much the defect would swell the crystal at a fixed shape (which the bulk modulus also assumes), and directions are on the conventional cell's three axes.", "known_errors": "Against measurements, the main method's activation energies with equilibrium vacancies, taken at a pure element's chemical potential or midway between the two and not at these records' narrower limits, were 51% off on average (2.25 eV, and at worst 101% too high, for Mo in MoSi₂) for 10 cases in TiC, ZrC, NbC, NiAl, MoSi₂, TiSi₂, CoSi₂ and TiN, and 9 were too high. That misses our mark for the values. The other functionals erred alike. The cell's size and the search's limits explain a part. The rest, which wasn't tested, is probably that real samples are off stoichiometry, and diffuse by clusters of defects or along boundaries. So diffusion in a real film may be many decades faster. The barrier wasn't checked apart from the other terms. In tests, a final mesh 1.6 times as dense moved 9 barriers by 0.01 eV on average (0.4% of their size, and 0.03 eV at most), and 21 vacancies' formation energies by 0.03 eV on average (1.4% of their size, and 0.13 eV at most). Cells of twice the size moved 14 barriers by 0.09 eV on average (3.0% of their size, and 0.39 eV at most), and 12 vacancies' formation energies by 0.07 eV on average (2.3% of their size, and 0.29 eV at most). VASP in our DFT code's place moved 7 barriers by 0.01 eV on average (0.3% of their size, and 0.02 eV at most), and 4 vacancies' formation energies by 0.01 eV on average (0.3% of their size, and 0.02 eV at most). The search can miss a lower path or form. Of 53 routes that a test searched again, twice as hard and with other potentials, 4 ended with a saddle or a resting form over 0.1 eV lower, and 2 with one that much higher, by up to 23% of the barrier. Binding energies are less sure in proportion. The denser mesh moved 7 of them by 0.03 eV on average (9% of their size, and 0.06 eV at most), and the larger cells moved 10 by 0.04 eV (10%, and 0.14 eV at most).", "doubts": ["Some of these results are doubtful; see the notes after them."], "host": {"name": "TaSi₂", "structure": "CrSi₂ type", "space_group": "P6_222 (180)", "r²SCAN lattice constants, Å": [4.777, 4.777, 6.556], "r²SCAN bulk modulus, GPa": 196, "supercell": "162 sites, at least 13.11 Å from their images", "formation energy, eV per atom": {"r²SCAN": -0.46, "PBEsol": -0.58, "RPBE": -0.44, "optB86b-vdW": -0.45}, "r²SCAN mean Bader charges, e": {"Ta": 0.94, "Si": -0.47}, "r²SCAN chemical potentials, in eV from the pure elements'": {"Ta-rich": {"Ta": 0.0, "Si": -0.69}, "Si-rich": {"Ta": -1.38, "Si": 0.0}}}, "values": {"migration barrier, eV": {"r²SCAN": 5.68, "PBEsol": 5.55, "RPBE": 5.28, "optB86b-vdW": 5.37}, "vacancy's formation energy, eV": {"against pure Ta": {"r²SCAN": 3.39, "PBEsol": 3.29, "RPBE": 2.99, "optB86b-vdW": 3.09}, "Ta-rich": {"r²SCAN": 3.39, "PBEsol": 3.29, "RPBE": 2.99, "optB86b-vdW": 3.09}, "Si-rich": {"r²SCAN": 2.01, "PBEsol": 1.54, "RPBE": 1.66, "optB86b-vdW": 1.73}}, "activation energy with equilibrium vacancies, eV": {"Ta-rich": {"r²SCAN": 9.08, "PBEsol": 8.85, "RPBE": 8.27, "optB86b-vdW": 8.46}, "Si-rich": {"r²SCAN": 7.7, "PBEsol": 7.1, "RPBE": 6.94, "optB86b-vdW": 7.1}}, "binding energy of the lowest pair, eV": {"r²SCAN": 0.0, "PBEsol": 0.0, "RPBE": -0.01, "optB86b-vdW": 0.0}, "activation energy at a fixed concentration of vacancies, eV": {"r²SCAN": 5.69, "PBEsol": 5.56, "RPBE": 5.28, "optB86b-vdW": 5.37}, "r²SCAN binding energy of a pair 4.78 Å apart, eV": 0.0, "the path's highest hop that moves the guest": {"in which": "the guest moves 3.29 Å", "its top over the lowest pair, eV": {"r²SCAN": 5.43, "PBEsol": 5.36, "RPBE": 5.09, "optB86b-vdW": 5.18}}, "directions": "That barrier is for travel along [0 0 1] or any equivalent. A vacancy that goes further than 5.9 Å from the guest wasn't tried, and might open more directions at that barrier.", "migration barrier in all three dimensions (an upper bound), eV": {"r²SCAN": 5.7, "PBEsol": 5.57, "RPBE": 5.3, "optB86b-vdW": 5.39}, "agreement": "r²SCAN, PBEsol, RPBE and optB86b-vdW put the migration barrier from 5.28 to 5.68 eV, a spread of 7% of r²SCAN's value."}, "rates": {"about": "Each is log₁₀ of a rate in s⁻¹, as ν exp(−E/kT) with that functional's energy. ν is 3.7 THz, the frequency in a sine-shaped well of the limiting hop's r²SCAN height, length and mass. That leaves out the entropy and the number of equivalent hops, which can add two or more decades, and an error of 0.1 eV is 0.75 decades at 400 °C.", "one pair's passages over the highest saddle": {"100 °C": {"r²SCAN": -64.2, "PBEsol": -62.4, "RPBE": -58.7, "optB86b-vdW": -59.9}, "400 °C": {"r²SCAN": -30.0, "PBEsol": -29.0, "RPBE": -26.9, "optB86b-vdW": -27.6}, "800 °C": {"r²SCAN": -14.1, "PBEsol": -13.5, "RPBE": -12.2, "optB86b-vdW": -12.6}}}, "the lowest form, in r²SCAN": {"form": "The guest is on a site of Ta, 0.01 Å from its centre. Empty site: Ta (4.8 Å from the guest).", "guest's nearest atoms' distances, Å": {"Si": [2.6, 2.6, 2.6, 2.6, 2.71, 2.72, 2.72, 2.74, 2.82, 2.89], "Ta": [3.23, 3.24, 3.24, 3.26]}, "guest's Bader charge, e": 0.9, "guest's Bader volume, Å³": 13.5, "guest's moment, μB": 0.0, "relaxation volume, Å³": -3.8, "atoms around the guest (x y z from it, Å)": "Si 1.25 -0.65 -2.18; Si -1.25 -0.65 2.19; Si -1.26 0.67 -2.18; Si 1.24 0.67 2.19; Si -2.39 -1.28 0.00; Si 2.39 -1.30 0.01; Si 2.37 1.33 0.01; Si -2.39 1.35 0.00; Si 0.00 -2.82 0.01; Si -0.08 2.89 0.02; Ta 1.17 2.09 -2.17; Ta -1.20 -2.07 -2.18; Ta 1.20 -2.06 2.19; Ta -1.19 2.06 2.22"}, "the highest saddle, in r²SCAN": {"on a hop in which": "an atom of Ta moves 3.3 Å", "that atom's nearest atoms' distances, Å": {"Si": [2.43, 2.43, 2.45, 2.45, 2.89, 2.89]}, "guest's nearest atoms' distances, Å": {"Si": [2.59, 2.6, 2.6, 2.62, 2.63, 2.68, 2.72, 2.78, 2.79, 2.84], "Ta": [3.19, 3.2, 3.3, 3.32]}, "guest's Bader charge, e": 0.88, "guest's Bader volume, Å³": 13.4, "guest's moment, μB": 0.0, "relaxation volume, Å³": 4.6, "atoms around the guest (x y z from it, Å)": "Si 1.23 -0.58 -2.20; Si 1.22 0.72 2.18; Si -2.38 1.04 0.16; Si -1.28 -0.60 2.20; Si -1.29 0.85 -2.13; Si 2.37 -1.26 -0.01; Si 2.36 1.36 0.00; Si -0.02 -2.78 -0.01; Si -2.43 -1.36 0.00; Si -0.15 2.84 -0.07; Ta 1.17 -2.01 2.18; Ta -1.23 -1.98 -2.20; Ta -1.26 2.14 2.17; Ta 1.24 2.15 -2.20"}, "path": {"about": "Energies here are r²SCAN's with the quicker settings, over form A, which is the lowest with the final ones. These hops can be repeated without end, and each round advances the guest by 2.19 Å along [0 0 1] on average.", "forms": {"A": {"energy, eV": 0.0, "form": "The guest is on a site of Ta, 0.01 Å from its centre. Empty site: Ta (4.8 Å from the guest)."}, "B": {"energy, eV": -0.02, "form": "The guest is on a site of Ta, 0.0 Å from its centre. Empty site: Ta (5.0 Å from the guest)."}, "C": {"energy, eV": 0.01, "form": "The guest is on a site of Ta, 0.03 Å from its centre. Empty site: Ta (4.7 Å from the guest)."}, "D": {"energy, eV": -0.02, "form": "The guest is on a site of Ta, 0.03 Å from its centre. Empty site: Ta (3.3 Å from the guest)."}}, "hops": [{"from": "B", "to": "C", "in which": "an atom of Ta moves 3.3 Å", "top, eV": 5.7}, {"from": "C", "to": "A", "in which": "an atom of Ta moves 3.3 Å", "top, eV": 5.71}, {"from": "A", "to": "D", "in which": "an atom of Ta moves 3.3 Å", "top, eV": 5.68}, {"from": "D", "to": "D", "in which": "the guest moves 3.29 Å", "top, eV": 5.45}, {"from": "D", "to": "B", "in which": "an atom of Ta moves 3.3 Å", "top, eV": 5.69}]}, "notes_on_the_results": {"doubts": ["A host atom's hop limits the path, and atoms can take wrong sites well under its top. Cycles with two host atoms on wrong sites weren't tried, so the barrier is an upper bound."]}, "run_times": ["r²SCAN relaxation of the perfect supercell, in our DFT code (162 atoms): 145 s on 16 vCPUs (AMD EPYC).", "r²SCAN single points at the full cutoff, on the fine mesh with a search for lower electronic states, and on the coarse mesh, in our DFT code, 10 runs (161 to 162 atoms): 407 to 1,026 s each on 32 vCPUs (AMD EPYC, Intel Xeon).", "single points in PBEsol, RPBE, optB86b-vdW, in our DFT code, 4 runs (161 to 162 atoms): 196 to 4,634 s each on 8 vCPUs (AMD EPYC, Intel Xeon).", "relaxations of a reference crystal or molecule in each functional, in our DFT code, 8 runs (1 to 9 atoms): 5 to 43 s each on 8 vCPUs (AMD EPYC).", "a search for forms and paths with the learned potential PET-OMat-S 1.0, which only proposes structures (161 atoms): 681 s on 8 vCPUs (Intel Xeon).", "a stretch of the search for the lowest path, which is many r²SCAN relaxations and elastic bands, in our DFT code, 3 runs (161 atoms): 55 to 3,480 s each on 16 vCPUs (AMD EPYC, Intel Xeon).", "a search for single sites' forms with the learned potential PET-OMat-S 1.0, which only proposes structures, 2 runs (161 to 162 atoms): 46 to 294 s each on 4 vCPUs (Intel Xeon).", "r²SCAN relaxations of one site, in our DFT code, 2 runs (161 to 162 atoms): 475 to 478 s each on 8 vCPUs (AMD EPYC, Intel Xeon)."]}